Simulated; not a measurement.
{"formula": "Ba2YMoO6", "space_group": "I4/mmm", "property": "Bader charges", "method": {"name": "r²SCAN+U (U = 2.7 eV on Mo), with Bader's analysis of the density", "program": "our DFT code", "known_error": "In our tests on over 100 crystals, our DFT code's and VASP's mean charges of an element differed by 0.01 e in the median, and by about 0.3 e at most, in perchlorates, where our DFT code's match a calculation with all the electrons."}, "notes": ["Sites are numbered by element in the order of the structure's list, and are given only where an element's atoms differ by 0.05 e or more.", "A Bader charge is not an oxidation state: in a salt it's usually smaller, and in an alloy it also counts how the atoms share the space.", "Our own script averages the atoms' charges, and gives any maximum of the density on a bond between two like atoms of a non-metal or metalloid to those atoms.", "The remaining notes are on the crystal's structure and ground state.", "The gap in r²SCAN+U may be too narrow, but a U on Mo or W can also open a gap in a crystal that is really a metal.", "r²SCAN+U can choose the wrong magnetic order, or give one to a crystal that really has none.", "A U can give moments to a compound with one d electron that really has none, as it does the metal SrVO₃, and VO₂, whose ions really pair.", "With a U, an order of the d orbitals can distort a crystal far more than it really does."], "caution": "The crystal's structure or ground state is in some doubt; see the notes after the results.", "values": {"mean_charges_e": {"Ba": 1.59, "Y": 2.2, "Mo": 2.67, "O": -1.34}, "charges_of_unlike_sites_e": {"O1": -1.3, "O2": -1.36}, "mean_basin_volumes_Å3": {"Ba": 22.9, "Y": 11.8, "Mo": 9.1, "O": 13.7}}, "structure": {"cell": {"a": 5.993, "c": 8.303}, "sites": [["Ba", "4d", 0, 0.5, 0.25], ["Y", "2a", 0, 0, 0], ["Mo", "2b", 0, 0, 0.5], ["O", "4e", 0, 0, 0.2701], ["O", "8h", 0.2623, 0.2623, 0]], "relaxed_in": "r²SCAN+U (U = 2.7 eV on Mo)", "starting_structure": "a calculated one from the Materials Cloud three-dimensional crystals database, as copied in the data set Massive Atomic Diversity"}, "ground_state": {"method": "r²SCAN+U", "program": "our DFT code", "energy_above_hull_meV_per_atom": 0, "magnetic_order": "antiferromagnetic"}, "notes_on_the_results": {"notes": ["The remaining notes are on the crystal's structure and ground state.", "The crystal's relaxation began in space group Fm-3m with 10 atoms in the primitive cell, and didn't keep that symmetry.", "Against the structure on which the magnetic orders were first compared, the lowest one's relaxation strains the crystal by up to 1.4% and shifts atoms by up to 0.05 Å."]}, "run_times": {"this_property": ["Our DFT code, r²SCAN+U single point with Bader charges (40 atoms, 128 k-points, spin-polarised): 3.7 min on 16 vCPUs (AMD EPYC)."]}}